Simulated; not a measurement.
{"formula": "Cs2PaBr2Cl4", "space_group": "C2/m", "property": "effective masses", "method": {"name": "r²SCAN+rVV10 without spin–orbit coupling or phonons, as the bare bands' conductivity masses, averaged over each edge's carriers at 300 K", "program": "The DFT code and BoltzTraP2 26.3.1"}, "notes": ["A carrier's mass is the harmonic mean over directions.", "The distance to the next band is the least at one k-point, among the states within 0.1 eV of the edge.", "A density-of-states mass is that of one band with both spins which would hold as many carriers.", "The moments are held in their order, which a real crystal may have lost at 300 K. Another order, even of nearly the same energy, can halve or double a heavy mass.", "Values are capped at 50 mₑ. A heavier mass is only rough, and the interpolation's noise can make it far too light.", "In reality an actinide's 5f bands are much changed by spin–orbit coupling and by correlation, which are left out, so the figures for any edge that is made of them are only a rough guide.", "Coordinates of k are in the reciprocal axes of the conventional cell.", "The remaining notes are on the crystal's structure and ground state.", "Few compounds of Pa have been made, so a missing competing phase is likelier than usual.", "A partly filled 5f shell has several states in r²SCAN, and a calculation can end in one that is up to 0.1 eV per atom above the lowest, with another gap and another ranking of the magnetic orders.", "r²SCAN puts the filled 5f levels of protactinium too high and the empty ones too low, so the real gap may be much wider than r²SCAN's, as it was by 1.5 to 2 eV in our tests of three dioxides.", "With spin–orbit coupling a gap in r²SCAN+rVV10 is usually too narrow, so it needn't be nearer the real one than the gap without.", "r²SCAN+rVV10 can choose the wrong magnetic order, or give one to a crystal that really has none."], "caution": "Some of these results are doubtful; see the notes after them.", "values": {"electron_mass_mₑ": 10, "electron_masses_by_direction_mₑ": {"along a": 5.0, "along b": 12, "normal to the ab plane": "over 50"}, "electron_density_of_states_mass_mₑ": 7.4, "effective_density_of_conduction_states_at_300_K_per_cm3": 5.1e+20, "conduction_bottom_at": "zone-boundary point k = (1, 0, 0)", "distance_to_the_next_conduction_band_of_its_spin_eV": 0.01, "distance_to_the_conduction_bottom_of_the_other_spin_eV": 0.43, "hole_mass_mₑ": "over 50", "hole_masses_by_direction_mₑ": {"along c": "over 50", "along a": "over 50", "along b": "over 50"}, "hole_density_of_states_mass_mₑ": 19, "effective_density_of_valence_states_at_300_K_per_cm3": 2.1e+21, "valence_top_at": "zone-boundary point k = (1, 0, 0)", "distance_to_the_next_valence_band_of_its_spin_eV": 2.72, "distance_to_the_valence_top_of_the_other_spin_eV": 2.75}, "structure": {"cell": {"a": 13.281, "b": 7.53, "c": 6.087, "beta": 91.32}, "sites": [["Cs", "4i", 0.3394, 0, 0.262], ["Pa", "2a", 0, 0, 0], ["Br", "4i", 0.1759, 0, 0.753], ["Cl", "8j", 0.0815, 0.254, 0.2442]], "relaxed_in": "r²SCAN+rVV10", "starting_structure": "a calculated one from the Alexandria database"}, "ground_state": {"method": "r²SCAN+rVV10", "program": "dft", "energy_above_hull_meV_per_atom": 3, "magnetic_order": "ferromagnetic", "kind_of_order_is_decided_in_this_method": false}, "notes_on_the_results": {"notes": ["Electrons, whose edge lies at the zone-boundary point k = (1, 0, 0): 4.95 mₑ along a, 12.4 along b and 180 normal to the ab plane, with a harmonic mean of 10.4. Their density-of-states mass, that of one band with both spins which would hold as many carriers as all their valleys do, is 7.42 mₑ. At the edge's own wavevector, the next band of its spin lies 0.16 eV higher. Among the states within 0.1 eV of the edge, that vertical distance falls to about 0.01 eV. The other spin's edge lies about 0.43 eV higher.", "Holes, whose edge lies at the zone-boundary point k = (1, 0, 0): 120 mₑ along c, 2600 along a and 2800 along b, with a harmonic mean of 320. Their density-of-states mass, that of one band with both spins which would hold as many carriers as all their valleys do, is 19.3 mₑ. At the edge's own wavevector, the next band of its spin lies 2.95 eV lower. Among the states within 0.1 eV of the edge, that vertical distance falls to about 2.72 eV. The other spin's edge lies about 2.75 eV lower.", "The gap of these bands, 1.23 eV, is well under HSE06's, 3.34, so their edges may be other states than the real ones, or have other shapes.", "The remaining notes are on the crystal's structure and ground state.", "The ground state's moments on protactinium are the spins alone, without the orbital moments that spin–orbit coupling brings. The real moments on protactinium, and their order, may be quite different, or they may vanish.", "The magnetic order is undecided, since the lowest states are too close to rank with confidence.", "The gap depends on the order: in r²SCAN+rVV10 and on the same k-points, another state, with opposed spins and no net moment, has a gap that is 0.08 eV wider."], "on_the_method": {"known_error": "We have no test on magnets or on bands as narrow as its electrons' and holes', whose masses depend strongly on the functional, and whose real carriers often hop as small polarons."}}, "run_times": {"this_property": ["r²SCAN+rVV10 single point with band energies, 6 runs (9 atoms, 144 k-points, spin-polarised): from 16 s (bands at 304 k-points) to 50 s (bands at 320 k-points) on 16 vCPUs, summing to 2.9 min.", "BoltzTraP2, band interpolation and Boltzmann transport (9 atoms, 10 bands, 339 irreducible k-points): 6 s on 4 vCPUs (Intel Xeon).", "Together these used 47 vCPU-minutes."]}}